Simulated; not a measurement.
{"formula": "CsHgGeSe3", "space_group": "C2/m", "property": "pair of antisites", "of": {"defect": "two of Cs, Ge and Hg on each other's sites", "charge": 0}, "method": {"name": "r²SCAN+rVV10 supercell, relaxed in a fixed cell", "program": "dft", "known_error": "It wasn't checked against measurement; in our tests larger cells changed it by up to 0.52 eV, and may change it by more where the two atoms aren't neighbours or leave their sites."}, "notes": ["Only the neutral defect was calculated, though in a crystal with a gap a charged one may cost less.", "The values leave out spin–orbit coupling.", "The remaining notes are on the crystal's structure and ground state.", "The gap in r²SCAN+rVV10 is typically 20 to 30% too narrow, by our tests."], "structure": {"cell": {"a": 12.813, "b": 7.659, "c": 8.173, "beta": 106.6}, "sites": [["Cs", "4i", 0.1666, 0, 0.7245], ["Hg", "4g", 0, 0.2596, 0], ["Ge", "4i", 0.4963, 0, 0.6479], ["Se", "4i", 0.3386, 0, 0.1425], ["Se", "8j", 0.1, 0.2427, 0.313]], "relaxed_in": "r²SCAN+rVV10", "starting_structure": "a calculated one from the Alexandria database"}, "values": {"energy_to_exchange_two_nearby_atoms_eV": null}, "ground_state": {"method": "r²SCAN+rVV10", "program": "dft", "energy_above_hull_meV_per_atom": 39, "magnetic_order": "none"}, "notes_on_the_results": {"notes": ["Its energy isn't settled. A pair that lies 0.82 eV above the cheapest fails a check. Of the 37 atoms over 5.4 Å away, it moves 5 by more than the 0.5 Å that is allowed. The largest such move is Se's 0.76 Å, so the supercell may be too small for it, or the crystal unstable. In a supercell of 72 atoms that repeats every 12.8 Å, the calculation gave 0.95 eV for the exchange of Ge–Hg (3.40 Å). A lone swap's energy in this crystal may be very different, so nothing here counts as a value. A learned potential (PET-OMat) finds the crystal itself ready to distort, which may be its own error, so DFT started from the undistorted crystal. Other minima weren't looked for, and one may be lower. Cs–Hg (4.61 Å) and Cs–Hg (4.04 Å) don't count, since on relaxing one of the two atoms goes back to its own site."]}, "run_times": {"this_property": ["The learned potential PET-OMat, relaxations of a supercell with an antisite pair, 2 runs (72 atoms): 42 s (2 defect positions) and 62 s (6 defect positions) on 16 vCPUs.", "r²SCAN+rVV10 relaxation in a fixed cell, 10 runs (72 atoms, 3 k-points): from 87 s (16 steps) to 9.5 min (28 steps) on 16 vCPUs, summing to 34 min.", "r²SCAN+rVV10 single point, 19 runs (72 atoms): from 29 s (3 k-points, spin-polarised) to 2.6 min (12 k-points) on 16 vCPUs, summing to 22 min.", "r²SCAN+rVV10 single point (12 atoms, 72 k-points): 30 s on 4 vCPUs (Intel Xeon).", "Together these used 15 vCPU-hours.", "Its runs, timed or not, include those on the perfect crystal."]}}